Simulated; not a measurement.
{"fragment": "Ti(CH3)2", "formula": "TiC2H6", "face": "Ti₅Si₃(0001)", "about": "Part of a network of reactions for the thermal atomic layer deposition of Ti5Si3 on itself. The slab was cut from the crystal at rev-vdW-DF2's lattice (a = 7.444, c = 5.105 Å), and is 7.7 Å thick, with its lowest 53% of atoms held and Si and Ti outermost. In rev-vdW-DF2 it had the lowest surface energy of 13 endings of 3 low-index faces that aren't polar, each in its smallest cell, at chemical potentials midway between those of the film's equilibria with its two neighbouring solids. It's a magnet in rev-vdW-DF2, with up to 0.3 μB on an atom, and the learned potentials that proposed its structures take no spin. In rev-vdW-DF2's tests of this slab with Cl, CO and an adatom, a finer k-mesh than the energies' moved an energy of adsorption by up to 0.005 eV (0.2%), and more held layers by 0.08 eV (3.8%), where the percentages are of those energies' mean size. The moments lie in the slab's held underside, and the calculated crystal has none. They vary by a few μB a cell with the method and the k-mesh, at little cost in energy. r²SCAN+rVV10 would make the clean slab a stronger magnet, and 10 meV an atom lower than without spin, but that state isn't used.", "method": "Plane-wave PAW DFT. rev-vdW-DF2 made the structures and vibrations, from starts that learned potentials proposed, and r²SCAN+rVV10, optB88-vdW and RPBE are single points on those structures. optB88-vdW is close kin to rev-vdW-DF2, so their agreement shows little, and RPBE has no dispersion, so it binds large fragments too weakly. A star marks what is adsorbed. Each fragment is alone in its cell on a clean face, where a film that grows is crowded and rough. Energies are electronic, with no zero-point energy unless they say so. The slab is Ti54Si36, with its lowest 48 atoms held, in a cell of 1.44 nm² by 25 Å, with a dipole correction. Its k-mesh is 2×2 shifted for structures and 3×3 shifted for energies, which are extrapolated from a Gaussian smearing of 0.2 eV. Each energy had a search for lower electronic states. rev-vdW-DF2's also tested for a magnet, and the other methods have spin only where it found one. Free molecules and solids were relaxed in rev-vdW-DF2 too, in cells and meshes of their own, and each method has one cutoff for them and the slab. Atoms count as bonded within 1.22 times the sum of their covalent radii plus 0.1 Å, and hollows of different stacking aren't told apart. Wavenumbers are with the slab held still, so by the reduced mass the stretch of a bond to one of its atoms is too low, by up to about half where that atom is much the lighter.", "search": "The learned potential PET-MAD relaxed 112 starts, which were made by docking it at random sites. It then tried 64 changes to the lowest. Another learned potential relaxed 144 more starts. DFT relaxed 2 of the proposed structures.", "known_errors": ["Against 9 binding energies of H, O and small molecules on Ru, Rh and Ir, derived from measurements, the mean absolute error was 0.33 eV (29% of the mean size) in rev-vdW-DF2, 0.49 (43%) in r²SCAN+rVV10, 0.33 (29%) in optB88-vdW and 0.29 (25%) in RPBE. In rev-vdW-DF2, all of them were too strong. RPBE's error is mostly that of NH₃ and two alkanes, which it binds too weakly or not at all. In rev-vdW-DF2, 7 differences between them of over 0.2 eV (0.61 on average) were 25% off, and 100% had the right sign. So rev-vdW-DF2 missed our pass mark (0.2 eV and 25%, with differences under 50% off and 85% right in sign). Trends between faces are barely tested. No measured case had a halogen, a precursor or a large ligand, or was on Mo or a compound.", "In all 26 whole reactions that were checked against tabulated enthalpies (of metal halides, carbonyls and RuO₄), all four methods put the way from the gaseous precursor to the film too far uphill, by a mean 1.6 to 1.9 eV a molecule (47% to 57% of the mean size). Their spread doesn't show this error, and how it's shared among the steps is unknown.", "A random 75 early fragments were searched again, about three times as hard and from another seed. In rev-vdW-DF2 that found a state over 0.1 eV lower (3% of a mean formation energy) in 6 of them, by at most 0.8 eV. The larger ones among them had had about 50 to 65 starts on PET-MAD, where later ones have 112."], "first_starts_that_became_something_else_on_PET-MAD": {"Ti(CH3)* + CH3*": 6}, "formation_energy_eV": {"reaction": "Ti(solid) + 2 CH4(g) → Ti(CH3)2* + H2(g)", "rev-vdW-DF2": -0.38, "r²SCAN+rVV10": -0.47, "optB88-vdW": -0.35, "RPBE": 0.49, "range": "0.96 eV, 227% of their mean size (0.12 eV without RPBE)", "signs": "differ, but only by RPBE's"}, "in_rev-vdW-DF2": {"bonded": "Ti to 3 Si and 3 Ti; C to 1 Ti (×2)", "bonds_to_the_slab_Å": {"Ti1–Si(s)": [2.54, 2.76, 2.77], "Ti1–Ti(s)": [2.6, 2.94, 2.97], "C2–Ti(s)": [2.37], "C6–Ti(s)": [2.38]}, "own_bonds_Å": {"Ti1–C2": 2.21, "C2–H3": 1.11, "C2–H4": 1.11, "C2–H5": 1.12, "Ti1–C6": 2.19, "C6–H7": 1.11, "C6–H8": 1.11, "C6–H9": 1.12}, "bader_charge_e": 0.13, "bader_charges_e": {"Ti1": 1.26, "C2": -0.56, "H3": 0.01, "H4": -0.01, "H5": -0.01, "C6": -0.57, "H7": -0.0, "H8": -0.0, "H9": 0.01}, "work_function_eV": {"clean": 4.54, "with_it": 4.11}, "d_band_centre_of_the_bonded_atoms_when_clean_eV": 1.04, "moment_of_the_cell_μB": {"clean": 2.07, "with_it": 2.02}, "largest_move_of_a_slab_atom_Å": 0.24, "wavenumbers_cm-1": "105 127 142 155 181 187 225 256 261 361 377 522 527 542 567 1165 1175 1328 1334 1371 1376 2796 2798 2873 2877 2923 2937", "poses_and_their_eV_above_it_on_the_structures_mesh": [["Ti to 3 Si and 3 Ti; C to 1 Ti (×2)", 0.0], ["Ti to 3 Si and 4 Ti; C to 1 Si and 1 Ti; H to 1 Ti; C to 1 Ti", 0.49]], "structure_Å": "Ti1 0.00 0.00 1.31; C2 -0.47 -1.93 2.28; H3 0.49 -2.05 2.83; H4 -1.19 -1.40 2.94; H5 -0.89 -2.96 2.21; C6 1.67 1.05 2.27; H7 1.89 0.20 2.94; H8 1.01 1.77 2.79; H9 2.64 1.59 2.17; Ti(s) -0.20 0.15 -1.27; Ti(s) 2.40 1.09 0.00; Ti(s) -0.68 -2.58 0.01; Si(s) -2.35 -0.65 -0.01; Si(s) 0.09 2.42 -0.01; Si(s) 1.62 -1.31 -0.15"}, "doubts": ["Some of these results are doubtful; see the notes after them."], "notes_on_the_results": {"doubts": ["It has no spin in r²SCAN+rVV10, which would make the slab a stronger magnet. Its energy includes rev-vdW-DF2's change with spin less the clean slab's, of -0.03 eV.", "It had the program's warning on its electronic state: unconfirmed state."]}, "run_times": ["a search for a fragment's poses with the learned potential PET-MAD (99 atoms): 593 s on 16 vCPUs (Intel Xeon).", "relaxations with a learned potential, and not DFT (99 atoms): 18 s on one shared H100.", "rev-vdW-DF2 relaxation of a slab, 3 runs (90 to 99 atoms): 360 to 933 s each on 16 vCPUs (AMD EPYC).", "rev-vdW-DF2 single point on a slab, with a search for lower electronic states, 5 runs (90 to 99 atoms): 38 to 9,352 s each on 16 vCPUs (AMD EPYC, Intel Xeon).", "r²SCAN+rVV10 single point on a slab, with a search for lower electronic states, 2 runs (90 to 99 atoms): 334 to 452 s each on 16 vCPUs (Intel Xeon).", "optB88-vdW single point on a slab, with a search for lower electronic states, 2 runs (90 to 99 atoms): 889 to 1,214 s each on 16 vCPUs (AMD EPYC).", "RPBE single point on a slab, with a search for lower electronic states, 2 runs (90 to 99 atoms): 1,060 to 1,175 s each on 16 vCPUs (AMD EPYC).", "rev-vdW-DF2 force constants of an adsorbate by finite differences in the DFT code, 2 runs (99 atoms): 1,324 to 1,981 s each on 16 vCPUs (AMD EPYC, Intel Xeon)."]}